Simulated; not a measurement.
{"formula": "Fe3GaC", "space_group": "R-3m", "property": "magnetocrystalline anisotropy and orbital moments", "method": {"name": "r²SCAN with spin–orbit coupling, in the projected form, by second variation, summed by tetrahedra, without the spins' canting", "program": "dft", "known_error": "On 20 ferromagnetic metals in our tests, given their measured structures and orders, it had the measured easy direction for 16 and the anisotropy constant within a factor of two for 10, but another order can reverse its sign. r²SCAN has no unique form for spins that can tilt. On 60 random magnets with small cells, in the DFT code but with smearing, older PAW data and coarser k-meshes, the spin–orbit part in its multicollinear form, which we trust less, differed from the projected form's by a median of 21%, and had the other sign for 6."}, "notes": ["The remaining notes are on the crystal's structure and ground state.", "r²SCAN puts the magnetic metals Cr, Fe and Co too low in energy beside many of their compounds, so one that has been made can seem unstable, most of all where that element is among its competing phases.", "r²SCAN can give a metal moments that are too large, or that the real one lacks, and can choose the wrong order."], "structure": {"cell": {"a": 5.304, "c": 6.943}, "sites": [["Fe", "9d", 0.5, 0, 0.5], ["Ga", "3b", 0, 0, 0.5], ["C", "3a", 0, 0, 0]], "relaxed_in": "r²SCAN", "starting_structure": "a calculated one, made by putting other elements into a structure from the Materials Project or the Crystallography Open Database and relaxing it with the learned potential PET-OMat"}, "values": {"anisotropy_constant_MJ_per_m3": 0.88, "anisotropy_energy_meV_per_magnetic_atom": 0.1, "easy_axis": "c", "direction_is_clear_of_the_k_point_error": true, "orbital_moments_μB": {"spins along c": {"Fe": 0.061, "Ga": -0.003}, "spins along a": {"Fe": 0.058, "Ga": 0.002}}}, "ground_state": {"method": "r²SCAN", "program": "dft", "energy_above_hull_meV_per_atom": 134, "magnetic_order": "antiferromagnetic"}, "notes_on_the_results": {"notes": ["In the calculated order, spins are parallel out to 2.65 Å, and opposed in all of the Fe–Fe pairs at 2.77 Å and in all at 3.84 Å. The real crystal's pattern can be another.", "Spin–orbit coupling is added to the collinear state by second variation. In r²SCAN the spin moments within atomic spheres are Fe ±2.29 μB.", "The easy axis is c. Spins at right angles to it, along a, cost 0.103 meV per magnetic atom more, so K = 0.88 MJ/m³, to within about 0.02 from the k-points and how they are summed.", "In meV per magnetic atom, the energy along a less that along c is made of +0.188 from spin–orbit coupling in second variation with smearing, −0.002 from removing the smearing and −0.083 from the dipolar fields between the atoms (without a sample's shape). Half the change in each element's spin–orbit energy is Fe +0.195, Ga −0.009, C +0.000. That splits what two elements cause together equally between them, and would add up to the first part if second order were exact.", "Orbital moments are means over a site's atoms, projected on orthogonalised (Löwdin) atomic orbitals, in second variation, and positive where parallel to the atom's spin.", "The dipolar part is summed over the spin density of the run without spin–orbit coupling. It leaves out each atom's field on itself, taking an atom to be all the points that lie nearest to it. With touching spheres as the atoms, it would be −0.076 meV per magnetic atom, in place of −0.083.", "In its projected form, r²SCAN sees the spin density only along the direction that is being tested, so a tilt of the spins away from that direction has no exchange field. Symmetry lets the spins cant when they lie along some of these directions. The projected form leaves out the energy of that canting, which can exceed the whole anisotropy, and reverse its sign.", "The finest k-mesh has 2,744 points. The directions' energies are summed on it by tetrahedra, which have no smearing but converge more slowly with the k-mesh. The density, the spin and orbital moments and the elements' shares have a Gaussian smearing of 0.1 eV. The PAW data and the cutoff, of 561 eV, are the defaults of the DFT code.", "The anisotropy is for 0 K, and includes the dipolar energy. We haven't tested the orbital moments against measurements. The anisotropy belongs to the distorted crystal, and can be quite different in space group Pm-3m, with which the relaxation began.", "The remaining notes are on the crystal's structure and ground state.", "The crystal's relaxation began in space group Pm-3m with 5 atoms in the primitive cell, and didn't keep that symmetry."]}, "run_times": {"this_property": ["r²SCAN single point (10 atoms, 7×7×7 k-mesh, spin-polarised): 21 s on 4 vCPUs (Intel Xeon).", "NumPy and SciPy, dipolar sum over the spin density: 6 s on 4 vCPUs (Intel Xeon).", "r²SCAN single point with force-theorem magnetic anisotropy, continued from the converged state (10 atoms, 7×7×7 k-mesh, 14×14×14 k-mesh for the non-self-consistent bands, spin-polarised): 5.4 min on 4 vCPUs (Intel Xeon).", "Together these used 23 vCPU-minutes."]}}